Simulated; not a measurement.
{"formula": "Pb3SnTe4", "space_group": "P4/mmm", "property": "pair of antisites", "of": {"defect": "Pb and Sn on each other's sites", "charge": 0}, "method": {"name": "r²SCAN+rVV10 supercell, relaxed in a fixed cell", "program": "dft", "known_error": "It wasn't checked against measurement; in seven tests a larger cell changed it by up to 0.34 eV, and may change it by more where the two atoms aren't neighbours or leave their sites."}, "notes": ["Two nearby atoms of unlike elements, from among Pb, Sn and Te, were exchanged in a supercell of 64 atoms that repeats every 12.9 Å, and all atoms were relaxed in the fixed cell.", "Only the neutral defect was calculated, though in a crystal with a gap a charged one may cost less.", "An element's sites are numbered in the order in which the structure lists them.", "The values leave out spin–orbit coupling.", "The remaining notes are on the crystal's structure and ground state.", "Without spin–orbit coupling, the gap in r²SCAN+rVV10 of a compound of Pb, Bi or Po can be far wider than the real one, as it is in PbTe and Bi₂Te₃.", "With spin–orbit coupling a gap in r²SCAN+rVV10 is usually too narrow, so it needn't be nearer the real one than the gap without."], "values": {"energy_to_exchange_two_nearby_atoms_eV": -0.02}, "structure": {"cell": {"a": 4.563, "c": 12.904}, "sites": [["Pb", "1a", 0, 0, 0], ["Pb", "2h", 0.5, 0.5, 0.2508], ["Sn", "1b", 0, 0, 0.5], ["Te", "1c", 0.5, 0.5, 0], ["Te", "1d", 0.5, 0.5, 0.5], ["Te", "2g", 0, 0, 0.2534]], "relaxed_in": "r²SCAN+rVV10", "starting_structure": "a calculated one from the Materials Project"}, "ground_state": {"method": "r²SCAN+rVV10", "program": "dft", "energy_above_hull_meV_per_atom": 5, "magnetic_order": "none"}, "notes_on_the_results": {"notes": ["The cheapest pair is Pb2–Sn (4.56 Å), whose exchange takes −0.02 eV. Since that is below zero, the crystal is lower with some atoms exchanged than in this order.", "The mean distance to the atoms that were nearest to each site goes from 3.23 to 3.18 Å with Sn on Pb2's site (6 Te) and from 3.21 to 3.25 Å with Pb on Sn's site (6 Te).", "The crystal's gap in r²SCAN+rVV10 is 0.51 eV, and the swap leaves no level deep in it, and no free electrons or holes.", "A learned potential (PET-OMat) gave DFT its first guesses, and found no other low minimum by pushing the atoms around this pair, leaving aside any in which it goes back. Also relaxed: Pb1–Sn (6.45 Å), 0.01 eV higher. Further pairs were relaxed only with that potential, which puts Sn–Te2 (3.23 Å), Sn–Te3 (3.18 Å), Pb2–Te2 (3.22 Å) and 6 more higher, though it can misrank them."]}, "run_times": {"this_property": ["The learned potential PET-OMat, relaxations of a supercell with an antisite pair (64 atoms, 11 defect positions): 28 s on 16 vCPUs (Intel Xeon).", "r²SCAN+rVV10 relaxation in a fixed cell, 3 runs (64 atoms, 9 k-points): from 56 s (3 steps) to 91 s (4 steps) on 16 vCPUs (AMD EPYC), summing to 3.4 min.", "r²SCAN+rVV10 single point, 6 runs (64 atoms): from 57 s (16 k-points) to 2.3 min (9 k-points, spin-polarised) on 16 vCPUs (AMD EPYC), summing to 9.3 min.", "r²SCAN+rVV10 single point (8 atoms, 72 k-points): 5 s on 4 vCPUs (Intel Xeon 6975P-C).", "Together these used 3.5 vCPU-hours.", "Its runs, timed or not, include those on the perfect crystal."]}}